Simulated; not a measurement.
{"formula": "Ag2FeO4", "space_group": "Fddd", "property": "band gap", "method": {"name": "HSE06, without phonons or spin–orbit coupling", "program": "The DFT code, with its own PAW data", "known_error": "In our tests on 44 magnetic insulators of 3d metals, HSE06 missed the measured gap, mostly an edge of absorption, by 0.7 eV on average, and was usually too wide."}, "notes": ["HSE06 can hold up moments and open a false gap in a compound that is really a metal, as many with one d electron or a mixed valence are.", "The remaining notes are on the crystal's structure and ground state.", "r²SCAN+U can choose the wrong magnetic order, or give one to a crystal that really has none."], "caution": "The crystal's structure or ground state is in some doubt; see the notes after the results.", "structure": {"origin_choice": 2, "cell": {"a": 6.029, "b": 10.735, "c": 11.449}, "sites": [["Ag", "16f", 0.125, 0.4853, 0.125], ["Fe", "8a", 0.125, 0.125, 0.125], ["O", "32h", 0.0547, 0.2591, 0.4504]], "relaxed_in": "r²SCAN+U (U = 2.5 eV on Fe)", "starting_structure": "a calculated one from the Open Quantum Materials Database"}, "values": {"band_gap_eV": 0.41, "gap_type": null, "least_direct_gap_eV": null, "sizes_of_the_largest_moments_within_atomic_spheres_μB": {"Fe": 3.85, "Ag": 0.37}}, "ground_state": {"method": "r²SCAN+U", "program": "dft", "energy_above_hull_meV_per_atom": 156, "band_gap_eV": 0.0, "magnetic_order": "ferromagnetic"}, "notes_on_the_results": {"notes": ["By itself the majority spin has a gap of 1.09 eV, and the minority spin one of 0.41.", "The band edges were sought over the whole zone, but the least direct gap wasn't.", "HSE06's state is the lowest that the DFT code found in a search among other orbitals, spin states and valences, in the ground state's cell and magnetic order.", "It lies 2.2 meV per atom below the state that HSE06 reaches without a search, which has no gap.", "Atoms of Ag whose moments are alike in size in r²SCAN+U, at about 0.15 μB, have from 0.05 to 0.37 μB in it.", "Its electrons have less symmetry than the structure, which wasn't relaxed in that state.", "A distortion would probably widen the gap.", "The search can miss a lower state, and doesn't try orders of the charges or orbitals that need a larger cell.", "The gap is from a k-mesh of 125 points, and changes by under 1% on one of 343.", "The remaining notes are on the crystal's structure and ground state.", "The crystal comes out as a metal with its U, which suits insulators: a U favours moments, and an order of charges or orbitals that would open a gap can be missed."]}, "run_times": {"this_property": ["HSE06 single point (14 atoms, 5×5×5 k-mesh, spin-polarised): 76 s on 16 vCPUs (Intel Xeon).", "HSE06 search for a lower state of the electrons (14 atoms, 5×5×5 k-mesh, spin-polarised): 15 min on 16 vCPUs (Intel Xeon).", "HSE06 single point with a search for the band edges (14 atoms, 5×5×5 k-mesh, spin-polarised): 77 s on 16 vCPUs (Intel Xeon).", "HSE06 single point with a search for the band edges, on a denser k-mesh (14 atoms, 7×7×7 k-mesh, spin-polarised): 2.5 min on 16 vCPUs (Intel Xeon).", "Together these used 5.3 vCPU-hours."]}}